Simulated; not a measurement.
{"pair": "Li–Mo", "atomic_numbers": [3, 42], "series": ["Short-range repulsion between Li and another atom", "Short-range repulsion between Mo and another atom"], "about": "The energy of two neutral atoms as they're pushed together, over that of the separate atoms in the same method. It sets how an ion scatters and slows in plasma etching, sputtering and implantation. Each value is that of the lowest electronic state found with the nuclei at rest. A real collision can be too fast to stay in that state, and can eject electrons, and in a solid the neighbours change the last few eV.", "method": "All-electron calculations in PySCF, spin-unrestricted, with scalar relativity (spin-free X2C), Gaussian nuclei, density fitting and no spin–orbit coupling. The basis is Dyall's uncontracted all-electron triple-zeta one, to which we added even-tempered diffuse functions, and d and f functions in its gaps. It has no counterpoise correction. Of the functionals, r²SCAN is the main one, and only ωB97M-V has a term for dispersion.", "search": "At each distance r²SCAN searched the spins and the numbers of filled σ, π, δ and φ orbitals, in the like double-zeta basis, with real orbitals and the symmetry C2v. It moved one electron at a time, tried the neighbouring distances' configurations and orbitals, and tried opposite spins on the two atoms. The other methods ranked up to twelve of its configurations within 2 eV of its lowest, in that basis. Its own lowest few and each of theirs were then run in the triple-zeta basis, where each method gives its lowest. They all start from r²SCAN's orbitals, so they can miss a state that it puts higher or lacks, as where Hartree–Fock would part the two spins further, or slide into another of the same symmetry. No solution's stability was tested, so one may be a saddle point, and too high. For each free atom, up to eight within 2 eV were run in every method. A d-block atom was also run from every high-spin filling of its s and d orbitals, and of their hybrids. Under about 100 eV, Hartree–Fock then made a like search of its own for the pair, and gives the lower of its two results. MP2 and CCSD(T) weren't run on that search's states.", "correlated_methods": "CCSD(T) is unrestricted MP2 in the triple-zeta basis, plus the difference between CCSD(T) and MP2 in the double-zeta one, without its highest empty orbitals. For the pair it's the lowest over the configurations that are lowest in r²SCAN, ωB97M-V or MP2. A run with an amplitude over 0.6 has broken down, and isn't counted, for the pair or for an atom. CCSD(T) also needs the same Hartree–Fock determinant in both bases. So under 100 eV it isn't given where a jump in the difference between their MP2 correlation energies suggests otherwise, as at about 0.2% of points. MP2 and CCSD(T) correlate the outer 35 of the 45 electrons, and are given only at distances where a gap still lies between those and the rest. In MP2 tests of four heavy pairs that freeze shallow shells, that raised the repulsion by up to 4% at 20 to 110 eV, and by up to 16% at a few eV.", "formulas": "ZBL, Kr–C and Molière aren't calculations of this pair. They're the general screened Coulomb formulas that simulators of sputtering and implantation use, with the last two on Firsov's screening length, as in SDTrimSP's manual (Mutzke et al., report IPP 2019-02).", "numerical_checks": "A sample of 89 pairs was searched again, about twice as widely. Atoms with open d shells are the hardest to search, and there is one such atom in 39 of those pairs, and two in 14. Of the sample's 1845 distances, the second search was over 0.05 eV lower at 5 (at worst by 0.08 eV, for Mg–La at 2.2 Å, or 4% of its energy of 2.11 eV), and the first at 4 (at worst by 0.12 eV, for Br–Zr at 2 Å, or 7.1% of its energy of -1.67 eV). At 24 test geometries of 12 pairs, a much finer grid, exact integrals on the same density, and dropping fewer nearly dependent functions each moved r²SCAN's repulsion by at most 0.004 eV, and at most 0.7%.", "lab_check": "This sort of pair hasn't been checked against measurements, which we have only for pairs of noble gases. Pairs of noble gases missed our check against 26 curves of 14 pairs, which were fitted to the scattering of fast beams between 1954 and 1974, and mostly come from one review (Leonas, Sov. Phys. Usp. 15, 266 (1973)). At the middles of those curves, from 0.4 to 78 eV, r²SCAN's closest approach is off by a mean 5.4% (the mark was 5%, the signed mean is +3.7% and the worst 13%), CCSD(T)'s by 5.4% and the ZBL formula's by 9.7%. In its changes between pairs, of a mean 0.61 Å, r²SCAN is off by 21% (the mark was a third), with the right sign in 219 of the 222 over 0.1 Å.", "doubts": ["Some of these results are doubtful; see the notes after them."], "free_atoms_in_r²SCAN": {"Li": {"spin": 1, "highest_filled_level_eV": -3.26}, "Mo": {"spin": 6, "highest_filled_level_eV": -4.82}}, "energies_eV": [{"distance_Å": 0.1, "r²SCAN": 8639.1, "LDA": 8634.6, "PBE0": 8637.6, "ωB97M-V": 8638.3, "Hartree–Fock": 8643.0, "MP2": 8638.0, "CCSD(T)": 8638.4, "ZBL": 8863.8, "Kr–C": 8813.7, "Molière": 8420.9}, {"distance_Å": 0.125, "r²SCAN": 5964.3, "LDA": 5960.1, "PBE0": 5962.9, "ωB97M-V": 5963.3, "Hartree–Fock": 5967.8, "MP2": 5963.0, "CCSD(T)": 5963.3, "ZBL": 6156.6, "Kr–C": 6099.3, "Molière": 5838.2}, {"distance_Å": 0.15, "r²SCAN": 4314.7, "LDA": 4310.9, "PBE0": 4313.5, "ωB97M-V": 4313.8, "Hartree–Fock": 4318.1, "MP2": 4313.2, "CCSD(T)": 4313.5, "ZBL": 4488.7, "Kr–C": 4439.9, "Molière": 4256.4}, {"distance_Å": 0.2, "r²SCAN": 2515.8, "LDA": 2511.9, "PBE0": 2514.7, "ωB97M-V": 2514.9, "Hartree–Fock": 2519.6, "MP2": 2514.4, "CCSD(T)": 2514.8, "ZBL": 2620.3, "Kr–C": 2598.6, "Molière": 2505.3}, {"distance_Å": 0.25, "r²SCAN": 1633.1, "LDA": 1628.6, "PBE0": 1632.2, "ωB97M-V": 1632.4, "Hartree–Fock": 1637.9, "MP2": 1632.2, "CCSD(T)": 1632.7, "ZBL": 1659.0, "Kr–C": 1657.7, "Molière": 1618.4}, {"distance_Å": 0.3, "r²SCAN": 1124.8, "LDA": 1120.2, "PBE0": 1124.1, "ωB97M-V": 1124.4, "Hartree–Fock": 1130.5, "MP2": 1124.4, "CCSD(T)": 1124.9, "ZBL": 1108.8, "Kr–C": 1118.2, "Molière": 1114.1}, {"distance_Å": 0.35, "r²SCAN": 791.3, "LDA": 787.4, "PBE0": 790.8, "ωB97M-V": 790.8, "Hartree–Fock": 796.4, "MP2": 791.0, "CCSD(T)": 791.3, "ZBL": 771.1, "Kr–C": 784.3, "Molière": 802.8}, {"distance_Å": 0.4, "r²SCAN": 564.1, "LDA": 560.8, "PBE0": 563.7, "ωB97M-V": 563.5, "Hartree–Fock": 568.4, "MP2": 563.6, "CCSD(T)": 563.8, "ZBL": 553.1, "Kr–C": 566.6, "Molière": 598.2}, {"distance_Å": 0.45, "r²SCAN": 408.8, "LDA": 405.8, "PBE0": 408.4, "ωB97M-V": 408.2, "Hartree–Fock": 412.6, "MP2": 408.2, "CCSD(T)": 408.4, "ZBL": 406.8, "Kr–C": 418.8, "Molière": 457.0}, {"distance_Å": 0.5, "r²SCAN": 301.9, "LDA": 299.0, "PBE0": 301.5, "ωB97M-V": 301.0, "Hartree–Fock": 305.3, "MP2": 301.2, "CCSD(T)": 301.0, "ZBL": 305.4, "Kr–C": 315.5, "Molière": 355.9}, {"distance_Å": 0.6, "r²SCAN": 173.7, "LDA": 170.9, "PBE0": 173.3, "ωB97M-V": 172.7, "Hartree–Fock": 177.0, "MP2": 173.0, "CCSD(T)": 172.9, "ZBL": 180.9, "Kr–C": 187.4, "Molière": 224.7}, {"distance_Å": 0.7, "r²SCAN": 106.2, "LDA": 103.4, "PBE0": 105.8, "ωB97M-V": 105.3, "Hartree–Fock": 109.5, "MP2": 105.6, "CCSD(T)": 105.5, "ZBL": 112.8, "Kr–C": 116.8, "Molière": 147.3}, {"distance_Å": 0.8, "r²SCAN": 67.19, "LDA": 64.46, "PBE0": 66.74, "ωB97M-V": 66.25, "Hartree–Fock": 70.43, "MP2": 66.69, "CCSD(T)": 66.59, "ZBL": 73.04, "Kr–C": 75.57, "Molière": 98.94}, {"distance_Å": 0.9, "r²SCAN": 43.08, "LDA": 40.46, "PBE0": 42.61, "ωB97M-V": 42.09, "Hartree–Fock": 46.13, "MP2": 42.58, "CCSD(T)": 42.45, "ZBL": 48.71, "Kr–C": 50.35, "Molière": 67.66}, {"distance_Å": 1.0, "r²SCAN": 27.85, "LDA": 25.38, "PBE0": 27.38, "ωB97M-V": 26.81, "Hartree–Fock": 30.7, "MP2": 27.35, "CCSD(T)": 27.17, "ZBL": 33.26, "Kr–C": 34.35, "Molière": 46.89}, {"distance_Å": 1.1, "r²SCAN": 18.29, "LDA": 15.99, "PBE0": 17.86, "ωB97M-V": 17.25, "Hartree–Fock": 21.02, "MP2": 17.83, "CCSD(T)": 17.6, "ZBL": 23.15, "Kr–C": 23.88, "Molière": 32.83}, {"distance_Å": 1.2, "r²SCAN": 12.23, "LDA": 10.26, "PBE0": 11.93, "ωB97M-V": 11.37, "Hartree–Fock": 14.92, "MP2": 11.99, "CCSD(T)": 11.7, "ZBL": 16.38, "Kr–C": 16.85, "Molière": 23.19}, {"distance_Å": 1.3, "r²SCAN": 8.546, "LDA": 6.812, "PBE0": 8.281, "ωB97M-V": 7.822, "Hartree–Fock": 11.19, "MP2": 8.359, "CCSD(T)": 8.135, "ZBL": 11.76, "Kr–C": 12.03, "Molière": 16.49}, {"distance_Å": 1.4, "r²SCAN": 6.329, "LDA": 4.713, "PBE0": 6.1, "ωB97M-V": 5.716, "Hartree–Fock": 8.199, "MP2": 6.171, "CCSD(T)": 6.0, "ZBL": 8.556, "Kr–C": 8.679, "Molière": 11.8}, {"distance_Å": 1.5, "r²SCAN": 4.704, "LDA": 3.499, "PBE0": 4.703, "ωB97M-V": 4.454, "Hartree–Fock": 6.078, "MP2": 4.701, "CCSD(T)": 4.702, "ZBL": 6.298, "Kr–C": 6.31, "Molière": 8.485}, {"distance_Å": 1.6, "r²SCAN": 3.448, "LDA": 2.496, "PBE0": 3.456, "ωB97M-V": 3.045, "Hartree–Fock": 4.573, "MP2": 3.531, "CCSD(T)": 3.058, "ZBL": 4.687, "Kr–C": 4.618, "Molière": 6.13}, {"distance_Å": 1.8, "r²SCAN": 1.638, "LDA": 0.811, "PBE0": 1.594, "ωB97M-V": 1.13, "Hartree–Fock": 2.628, "MP2": 1.657, "CCSD(T)": 1.155, "ZBL": 2.675, "Kr–C": 2.513, "Molière": 3.235}, {"distance_Å": 2.0, "r²SCAN": 0.522, "LDA": -0.293, "PBE0": 0.453, "ωB97M-V": -0.006, "Hartree–Fock": 1.468, "MP2": 0.55, "CCSD(T)": 0.046, "ZBL": 1.582, "Kr–C": 1.389, "Molière": 1.729}, {"distance_Å": 2.2, "r²SCAN": -0.152, "LDA": -0.914, "PBE0": -0.227, "ωB97M-V": -0.651, "Hartree–Fock": 0.752, "MP2": -0.093, "CCSD(T)": -0.581, "ZBL": 0.965, "Kr–C": 0.777, "Molière": 0.933}, {"distance_Å": 2.4, "r²SCAN": -0.528, "LDA": -1.208, "PBE0": -0.592, "ωB97M-V": -0.972, "Hartree–Fock": 0.321, "MP2": -0.435, "CCSD(T)": -0.895, "ZBL": 0.604, "Kr–C": 0.439, "Molière": 0.508}], "closest_approach": {"about": "The turning point of a head-on collision with that energy in the centre-of-mass frame, by interpolating each method's energies.", "values": [{"energy_eV": 1, "distance_Å": {"r²SCAN": 1.902, "LDA": 1.773, "PBE0": 1.892, "ωB97M-V": 1.818, "Hartree–Fock": 2.119, "MP2": 1.905, "CCSD(T)": 1.822, "ZBL": 2.185, "Kr–C": 2.113, "Molière": 2.177}, "formulas'_errors_in_%_of_r²SCAN's_distance": {"ZBL": 14.9, "Kr–C": 11.1, "Molière": 14.5}, "of_the_methods_but_Hartree–Fock": {"spread_in_%_of_r²SCAN's_distance": 7.0, "against_ZBL": "all stop the atoms closer together"}}, {"energy_eV": 3, "distance_Å": {"r²SCAN": 1.641, "LDA": 1.548, "PBE0": 1.641, "ωB97M-V": 1.604, "Hartree–Fock": 1.753, "MP2": 1.649, "CCSD(T)": 1.604, "ZBL": 1.758, "Kr–C": 1.741, "Molière": 1.824}, "formulas'_errors_in_%_of_r²SCAN's_distance": {"ZBL": 7.1, "Kr–C": 6.1, "Molière": 11.1}, "of_the_methods_but_Hartree–Fock": {"spread_in_%_of_r²SCAN's_distance": 6.1, "against_ZBL": "all stop the atoms closer together"}}, {"energy_eV": 10, "distance_Å": {"r²SCAN": 1.254, "LDA": 1.206, "PBE0": 1.247, "ωB97M-V": 1.233, "Hartree–Fock": 1.337, "MP2": 1.249, "CCSD(T)": 1.242, "ZBL": 1.351, "Kr–C": 1.356, "Molière": 1.45}, "formulas'_errors_in_%_of_r²SCAN's_distance": {"ZBL": 7.7, "Kr–C": 8.1, "Molière": 15.6}, "of_the_methods_but_Hartree–Fock": {"spread_in_%_of_r²SCAN's_distance": 3.9, "against_ZBL": "all stop the atoms closer together"}}, {"energy_eV": 30, "distance_Å": {"r²SCAN": 0.983, "LDA": 0.964, "PBE0": 0.979, "ωB97M-V": 0.975, "Hartree–Fock": 1.006, "MP2": 0.979, "CCSD(T)": 0.978, "ZBL": 1.028, "Kr–C": 1.037, "Molière": 1.126}, "formulas'_errors_in_%_of_r²SCAN's_distance": {"ZBL": 4.6, "Kr–C": 5.5, "Molière": 14.6}, "of_the_methods_but_Hartree–Fock": {"spread_in_%_of_r²SCAN's_distance": 1.9, "against_ZBL": "all stop the atoms closer together"}}, {"energy_eV": 100, "distance_Å": {"r²SCAN": 0.713, "LDA": 0.707, "PBE0": 0.712, "ωB97M-V": 0.711, "Hartree–Fock": 0.72, "MP2": 0.712, "CCSD(T)": 0.711, "ZBL": 0.727, "Kr–C": 0.735, "Molière": 0.797}, "formulas'_errors_in_%_of_r²SCAN's_distance": {"ZBL": 2.0, "Kr–C": 3.1, "Molière": 11.8}, "of_the_methods_but_Hartree–Fock": {"spread_in_%_of_r²SCAN's_distance": 0.8, "against_ZBL": "all stop the atoms closer together"}}, {"energy_eV": 300, "distance_Å": {"r²SCAN": 0.501, "LDA": 0.4994, "PBE0": 0.501, "ωB97M-V": 0.501, "Hartree–Fock": 0.503, "MP2": 0.501, "CCSD(T)": 0.501, "ZBL": 0.503, "Kr–C": 0.509, "Molière": 0.536}, "formulas'_errors_in_%_of_r²SCAN's_distance": {"ZBL": 0.4, "Kr–C": 1.6, "Molière": 7.0}, "of_the_methods_but_Hartree–Fock": {"spread_in_%_of_r²SCAN's_distance": 0.3, "against_ZBL": "all stop the atoms closer together"}}, {"energy_eV": 1000, "distance_Å": {"r²SCAN": 0.3165, "LDA": 0.3158, "PBE0": 0.3164, "ωB97M-V": 0.3164, "Hartree–Fock": 0.3172, "MP2": 0.3164, "CCSD(T)": 0.3165, "ZBL": 0.3137, "Kr–C": 0.3152, "Molière": 0.3158}, "formulas'_errors_in_%_of_r²SCAN's_distance": {"ZBL": -0.9, "Kr–C": -0.4, "Molière": -0.2}, "of_the_methods_but_Hartree–Fock": {"spread_in_%_of_r²SCAN's_distance": 0.2, "against_ZBL": "all stop the atoms farther apart"}}, {"energy_eV": 3000, "distance_Å": {"r²SCAN": 0.1823, "LDA": 0.1822, "PBE0": 0.1823, "ωB97M-V": 0.1823, "Hartree–Fock": 0.1824, "MP2": 0.1823, "CCSD(T)": 0.1823, "ZBL": 0.1865, "Kr–C": 0.1856, "Molière": 0.1818}, "formulas'_errors_in_%_of_r²SCAN's_distance": {"ZBL": 2.3, "Kr–C": 1.8, "Molière": -0.3}, "of_the_methods_but_Hartree–Fock": {"spread_in_%_of_r²SCAN's_distance": 0.1, "against_ZBL": "all stop the atoms closer together"}}]}, "momentum_transfer_cross_section": {"about": "The classical scattering integral of 1 − cos θ over the impact area, at that energy in the centre-of-mass frame, by our own quadrature. A calculated curve counts only where it's positive, so the pair's attraction is left out. The nuclear stopping is the energy that the moving atom loses to one at rest, integrated over the impact area, and so is that area times half its loss in a head-on collision. It's for the elements' mean masses, and leaves out electronic stopping.", "values": [{"energy_eV": 100, "area_Å²": {"r²SCAN": 1.98, "LDA": 1.94, "PBE0": 1.97, "ωB97M-V": 1.96, "Hartree–Fock": 2.03, "MP2": 1.97, "CCSD(T)": 1.97, "ZBL": 2.09, "Kr–C": 2.13, "Molière": 2.53}, "formulas'_errors_in_%_of_r²SCAN's_area": {"ZBL": 5.4, "Kr–C": 7.7, "Molière": 27.8}, "nuclear_stopping": {"Li on Mo": {"energy_in_the_laboratory_eV": 107, "eV_Å²": {"r²SCAN": 26.7, "ZBL": 28.2}}, "Mo on Li": {"energy_in_the_laboratory_eV": 1483, "eV_Å²": {"r²SCAN": 369.0, "ZBL": 389.0}}}}, {"energy_eV": 300, "area_Å²": {"r²SCAN": 1.02, "LDA": 1.01, "PBE0": 1.02, "ωB97M-V": 1.02, "Hartree–Fock": 1.03, "MP2": 1.02, "CCSD(T)": 1.02, "ZBL": 1.05, "Kr–C": 1.07, "Molière": 1.23}, "formulas'_errors_in_%_of_r²SCAN's_area": {"ZBL": 2.3, "Kr–C": 4.8, "Molière": 20.3}, "nuclear_stopping": {"Li on Mo": {"energy_in_the_laboratory_eV": 322, "eV_Å²": {"r²SCAN": 41.4, "ZBL": 42.4}}, "Mo on Li": {"energy_in_the_laboratory_eV": 4448, "eV_Å²": {"r²SCAN": 573.0, "ZBL": 586.0}}}}, {"energy_eV": 1000, "area_Å²": {"r²SCAN": 0.441, "LDA": 0.439, "PBE0": 0.441, "ωB97M-V": 0.441, "Hartree–Fock": 0.443, "MP2": 0.441, "CCSD(T)": 0.441, "ZBL": 0.435, "Kr–C": 0.443, "Molière": 0.466}, "formulas'_errors_in_%_of_r²SCAN's_area": {"ZBL": -1.4, "Kr–C": 0.4, "Molière": 5.7}, "nuclear_stopping": {"Li on Mo": {"energy_in_the_laboratory_eV": 1072, "eV_Å²": {"r²SCAN": 59.5, "ZBL": 58.7}}, "Mo on Li": {"energy_in_the_laboratory_eV": 14826, "eV_Å²": {"r²SCAN": 823.0, "ZBL": 811.0}}}}, {"energy_eV": 3000, "area_Å²": {"r²SCAN": 0.167, "LDA": 0.166, "PBE0": 0.167, "ωB97M-V": 0.167, "Hartree–Fock": 0.167, "MP2": 0.167, "CCSD(T)": 0.167, "ZBL": 0.169, "Kr–C": 0.169, "Molière": 0.166}, "formulas'_errors_in_%_of_r²SCAN's_area": {"ZBL": 1.4, "Kr–C": 1.5, "Molière": -0.1}, "nuclear_stopping": {"Li on Mo": {"energy_in_the_laboratory_eV": 3217, "eV_Å²": {"r²SCAN": 67.4, "ZBL": 68.4}}, "Mo on Li": {"energy_in_the_laboratory_eV": 44477, "eV_Å²": {"r²SCAN": 932.0, "ZBL": 945.0}}}}]}, "electronic_states": {"about": "In r²SCAN. The screening is the energy as a share of the bare nuclei's repulsion. The spin is the excess of electrons with one spin over those with the other, or 2S. Where S² is well over S(S + 1), the determinant mixes several spin states, and its spin needn't be the true ground state's. Other methods' spins are given where their lowest configuration's differs. A dipole is positive if the second atom's end is. The next configuration's energy is over the lowest's, and is given only where one that was run lies within 1 eV. It has to differ in its numbers of σ, π, δ or φ electrons, or of doubly filled orbitals.", "values": [{"distance_Å": 0.1, "screening": 0.476, "electrons": "19 σ, 20 π, 6 δ", "spin": 3, "S²": 3.75, "highest_filled_level_eV": -4.4, "dipole_D": 0.46, "next_configuration_eV": 0.54, "starts_tried": 17}, {"distance_Å": 0.125, "screening": 0.411, "electrons": "19 σ, 20 π, 6 δ", "spin": 3, "S²": 3.75, "highest_filled_level_eV": -4.42, "dipole_D": 0.45, "next_configuration_eV": 0.62, "starts_tried": 18}, {"distance_Å": 0.15, "screening": 0.357, "electrons": "19 σ, 20 π, 6 δ", "spin": 3, "S²": 3.75, "highest_filled_level_eV": -4.44, "dipole_D": 0.46, "next_configuration_eV": 0.59, "starts_tried": 18}, {"distance_Å": 0.2, "screening": 0.277, "electrons": "19 σ, 20 π, 6 δ", "spin": 3, "S²": 3.75, "highest_filled_level_eV": -4.51, "dipole_D": 0.49, "next_configuration_eV": 0.56, "starts_tried": 18}, {"distance_Å": 0.25, "screening": 0.225, "electrons": "19 σ, 20 π, 6 δ", "spin": 3, "S²": 3.75, "highest_filled_level_eV": -4.54, "dipole_D": 0.55, "next_configuration_eV": 0.82, "starts_tried": 17}, {"distance_Å": 0.3, "screening": 0.186, "electrons": "19 σ, 20 π, 6 δ", "spin": 3, "S²": 3.75, "highest_filled_level_eV": -4.53, "dipole_D": 0.65, "starts_tried": 17}, {"distance_Å": 0.35, "screening": 0.153, "electrons": "19 σ, 20 π, 6 δ", "spin": 3, "S²": 3.75, "highest_filled_level_eV": -4.56, "dipole_D": 0.72, "starts_tried": 17}, {"distance_Å": 0.4, "screening": 0.124, "electrons": "19 σ, 20 π, 6 δ", "spin": 3, "S²": 3.75, "highest_filled_level_eV": -4.08, "dipole_D": 0.81, "starts_tried": 18}, {"distance_Å": 0.45, "screening": 0.101, "electrons": "19 σ, 20 π, 6 δ", "spin": 3, "S²": 3.75, "highest_filled_level_eV": -3.74, "dipole_D": 0.91, "next_configuration_eV": 0.55, "starts_tried": 18}, {"distance_Å": 0.5, "screening": 0.0832, "electrons": "19 σ, 20 π, 6 δ", "spin": 3, "S²": 3.75, "highest_filled_level_eV": -3.48, "dipole_D": 0.99, "spin_in_other_methods": {"LDA": 1, "ωB97M-V": 1, "MP2": 1, "CCSD(T)": 1}, "next_configuration_eV": 0.13, "starts_tried": 18}, {"distance_Å": 0.6, "screening": 0.0575, "electrons": "20 σ, 20 π, 5 δ", "spin": 1, "S²": 0.76, "highest_filled_level_eV": -5.09, "dipole_D": 2.38, "next_configuration_eV": 0.51, "starts_tried": 12}, {"distance_Å": 0.7, "screening": 0.041, "electrons": "20 σ, 20 π, 5 δ", "spin": 1, "S²": 0.76, "highest_filled_level_eV": -5.14, "dipole_D": 2.7, "next_configuration_eV": 0.76, "starts_tried": 17}, {"distance_Å": 0.8, "screening": 0.0296, "electrons": "20 σ, 20 π, 5 δ", "spin": 1, "S²": 0.76, "highest_filled_level_eV": -5.05, "dipole_D": 2.76, "next_configuration_eV": 0.67, "starts_tried": 14}, {"distance_Å": 0.9, "screening": 0.0214, "electrons": "20 σ, 20 π, 5 δ", "spin": 1, "S²": 0.76, "highest_filled_level_eV": -4.88, "dipole_D": 2.62, "next_configuration_eV": 0.44, "starts_tried": 14}, {"distance_Å": 1.0, "screening": 0.0153, "electrons": "20 σ, 20 π, 5 δ", "spin": 1, "S²": 0.76, "highest_filled_level_eV": -4.7, "dipole_D": 2.35, "next_configuration_eV": 0.2, "starts_tried": 19}, {"distance_Å": 1.1, "screening": 0.0111, "electrons": "19 σ, 20 π, 6 δ", "spin": 3, "S²": 3.76, "highest_filled_level_eV": -3.51, "dipole_D": 1.22, "spin_in_other_methods": {"LDA": 1, "PBE0": 1, "ωB97M-V": 1, "Hartree–Fock": 1, "MP2": 1, "CCSD(T)": 1}, "next_configuration_eV": 0.02, "starts_tried": 20}, {"distance_Å": 1.2, "screening": 0.00809, "electrons": "19 σ, 20 π, 6 δ", "spin": 3, "S²": 3.76, "highest_filled_level_eV": -3.56, "dipole_D": 1.0, "spin_in_other_methods": {"LDA": 1, "ωB97M-V": 1, "MP2": 1, "CCSD(T)": 1}, "next_configuration_eV": 0.2, "starts_tried": 20}, {"distance_Å": 1.3, "screening": 0.00612, "electrons": "19 σ, 20 π, 6 δ", "spin": 3, "S²": 3.75, "highest_filled_level_eV": -3.59, "dipole_D": 0.74, "spin_in_other_methods": {"ωB97M-V": 1, "CCSD(T)": 1}, "next_configuration_eV": 0.33, "starts_tried": 21}, {"distance_Å": 1.4, "screening": 0.00488, "electrons": "19 σ, 20 π, 6 δ", "spin": 3, "S²": 3.75, "highest_filled_level_eV": -3.6, "dipole_D": 0.45, "spin_in_other_methods": {"ωB97M-V": 1, "Hartree–Fock": 5, "CCSD(T)": 1}, "next_configuration_eV": 0.24, "starts_tried": 20}, {"distance_Å": 1.5, "screening": 0.00389, "electrons": "20 σ, 19 π, 6 δ", "spin": 5, "S²": 8.76, "highest_filled_level_eV": -3.4, "dipole_D": -2.21, "spin_in_other_methods": {"LDA": 3, "ωB97M-V": 3}, "next_configuration_eV": 0.21, "starts_tried": 21}, {"distance_Å": 1.6, "screening": 0.00304, "electrons": "20 σ, 19 π, 6 δ", "spin": 5, "S²": 8.77, "highest_filled_level_eV": -3.06, "dipole_D": -1.89, "next_configuration_eV": 0.03, "starts_tried": 19}, {"distance_Å": 1.8, "screening": 0.00162, "electrons": "21 σ, 18 π, 6 δ", "spin": 5, "S²": 8.91, "highest_filled_level_eV": -3.62, "dipole_D": -0.98, "next_configuration_eV": 0.35, "starts_tried": 20}, {"distance_Å": 2.0, "screening": 0.000576, "electrons": "21 σ, 18 π, 6 δ", "spin": 5, "S²": 8.91, "highest_filled_level_eV": -3.54, "dipole_D": -1.38, "next_configuration_eV": 0.73, "starts_tried": 16}, {"distance_Å": 2.2, "screening": -0.000184, "electrons": "21 σ, 18 π, 6 δ", "spin": 5, "S²": 8.93, "highest_filled_level_eV": -3.51, "dipole_D": -1.59, "next_configuration_eV": 0.73, "starts_tried": 16}, {"distance_Å": 2.4, "screening": -0.000699, "electrons": "21 σ, 18 π, 6 δ", "spin": 5, "S²": 8.98, "highest_filled_level_eV": -3.51, "dipole_D": -1.8, "next_configuration_eV": 0.72, "starts_tried": 17}]}, "convergence_with_the_basis": [{"distance_Å": 0.2, "r²SCAN_eV": {"double_zeta": 2523.0, "triple_zeta": 2515.8, "quadruple_zeta": 2514.4}, "triple_over_quadruple_in_%": 0.1}, {"distance_Å": 0.5, "r²SCAN_eV": {"double_zeta": 302.5, "triple_zeta": 301.9, "quadruple_zeta": 301.7}, "triple_over_quadruple_in_%": 0.0}, {"distance_Å": 1.0, "r²SCAN_eV": {"double_zeta": 28.04, "triple_zeta": 27.85, "quadruple_zeta": 27.8}, "triple_over_quadruple_in_%": 0.2}, {"distance_Å": 1.6, "r²SCAN_eV": {"double_zeta": 3.531, "triple_zeta": 3.448, "quadruple_zeta": 3.433}, "triple_over_quadruple_in_%": 0.4}], "against_VASP": {"about": "How close VASP's PAW files can come. These are other runs than those above: r²SCAN without spin and with Fermi smearing of 0.3 eV, for the pair and its atoms, so that both codes treat spin and occupations alike. The values are free energies. VASP had its PBE-made files, a cubic box of 11 Å and the stated cutoff. Its error is against PySCF with all electrons, and includes those of its frozen cores, its overlapping spheres, its cutoff and its box, and that of PySCF's basis. The box's reached 3.5% in tests with Cs, at 3 eV. VASP's error is given as a percentage only where the all-electron repulsion is over 3 eV. A null is a run that didn't converge or finish, as VASP's may not where its spheres overlap far.", "values": [{"distance_Å": 0.6, "all_electrons_eV": 170.0, "VASP_eV": {"Li and Mo at 400 eV": 34.9, "Li_sv and Mo_pv at 500 eV": 116.9, "Li_AE_GW and Mo_sv_GW at 900 eV": 200.8}, "error_in_%": {"Li and Mo at 400 eV": -79.5, "Li_sv and Mo_pv at 500 eV": -31.2, "Li_AE_GW and Mo_sv_GW at 900 eV": 18.1}}, {"distance_Å": 0.7, "all_electrons_eV": 102.5, "VASP_eV": {"Li and Mo at 400 eV": 20.27, "Li_sv and Mo_pv at 500 eV": 32.76, "Li_AE_GW and Mo_sv_GW at 900 eV": 114.9}, "error_in_%": {"Li and Mo at 400 eV": -80.2, "Li_sv and Mo_pv at 500 eV": -68.1, "Li_AE_GW and Mo_sv_GW at 900 eV": 12.1}}, {"distance_Å": 0.8, "all_electrons_eV": 63.53, "VASP_eV": {"Li and Mo at 400 eV": 11.75, "Li_sv and Mo_pv at 500 eV": -17.26, "Li_AE_GW and Mo_sv_GW at 900 eV": 66.77}, "error_in_%": {"Li and Mo at 400 eV": -81.5, "Li_sv and Mo_pv at 500 eV": -127.2, "Li_AE_GW and Mo_sv_GW at 900 eV": 5.1}}, {"distance_Å": 0.9, "all_electrons_eV": 39.41, "VASP_eV": {"Li and Mo at 400 eV": 7.053, "Li_sv and Mo_pv at 500 eV": -30.83, "Li_AE_GW and Mo_sv_GW at 900 eV": 40.24}, "error_in_%": {"Li and Mo at 400 eV": -82.1, "Li_sv and Mo_pv at 500 eV": -178.2, "Li_AE_GW and Mo_sv_GW at 900 eV": 2.1}}, {"distance_Å": 1.0, "all_electrons_eV": 24.17, "VASP_eV": {"Li and Mo at 400 eV": 4.554, "Li_sv and Mo_pv at 500 eV": -18.37, "Li_AE_GW and Mo_sv_GW at 900 eV": 24.52}, "error_in_%": {"Li and Mo at 400 eV": -81.2, "Li_sv and Mo_pv at 500 eV": -176.0, "Li_AE_GW and Mo_sv_GW at 900 eV": 1.4}}, {"distance_Å": 1.1, "all_electrons_eV": 14.61, "VASP_eV": {"Li and Mo at 400 eV": 3.176, "Li_sv and Mo_pv at 500 eV": -5.032, "Li_AE_GW and Mo_sv_GW at 900 eV": 14.78}, "error_in_%": {"Li and Mo at 400 eV": -78.3, "Li_sv and Mo_pv at 500 eV": -134.4, "Li_AE_GW and Mo_sv_GW at 900 eV": 1.2}}, {"distance_Å": 1.2, "all_electrons_eV": 8.706, "VASP_eV": {"Li and Mo at 400 eV": 2.297, "Li_sv and Mo_pv at 500 eV": 2.376, "Li_AE_GW and Mo_sv_GW at 900 eV": 8.821}, "error_in_%": {"Li and Mo at 400 eV": -73.6, "Li_sv and Mo_pv at 500 eV": -72.7, "Li_AE_GW and Mo_sv_GW at 900 eV": 1.3}}, {"distance_Å": 1.3, "all_electrons_eV": 5.127, "VASP_eV": {"Li and Mo at 400 eV": 1.643, "Li_sv and Mo_pv at 500 eV": 4.242, "Li_AE_GW and Mo_sv_GW at 900 eV": 5.224}, "error_in_%": {"Li and Mo at 400 eV": -68.0, "Li_sv and Mo_pv at 500 eV": -17.3, "Li_AE_GW and Mo_sv_GW at 900 eV": 1.9}}, {"distance_Å": 1.4, "all_electrons_eV": 2.98, "VASP_eV": {"Li and Mo at 400 eV": 1.13, "Li_sv and Mo_pv at 500 eV": 3.04, "Li_AE_GW and Mo_sv_GW at 900 eV": 3.063}}, {"distance_Å": 1.5, "all_electrons_eV": 1.687, "VASP_eV": {"Li and Mo at 400 eV": 0.726, "Li_sv and Mo_pv at 500 eV": 1.867, "Li_AE_GW and Mo_sv_GW at 900 eV": 1.751}}, {"distance_Å": 1.6, "all_electrons_eV": 0.871, "VASP_eV": {"Li and Mo at 400 eV": 0.384, "Li_sv and Mo_pv at 500 eV": 0.981, "Li_AE_GW and Mo_sv_GW at 900 eV": 0.915}}, {"distance_Å": 1.8, "all_electrons_eV": -0.188, "VASP_eV": {"Li and Mo at 400 eV": -0.298, "Li_sv and Mo_pv at 500 eV": -0.175, "Li_AE_GW and Mo_sv_GW at 900 eV": -0.167}}]}, "notes_on_the_results": {"doubts": ["At 1.6, 1.8, 2, 2.2, 2.4 Å a coupled-cluster amplitude is over 0.25, so one determinant describes the pair poorly, and MP2 and CCSD(T) are less sure there."]}, "run_times": ["a free atom's levels in PySCF, in r²SCAN and then Hartree–Fock, to choose its frozen core, 2 runs (1 atoms): 3 to 10 s each on 16 vCPUs (AMD EPYC).", "all-electron runs of a free atom in PySCF: a search of its configurations in r²SCAN, and then LDA, PBE0, ωB97M-V, Hartree–Fock, MP2 and CCSD(T), 2 runs (1 atoms): 7 to 337 s each on 16 vCPUs (AMD EPYC).", "all-electron runs of the pair at each distance in PySCF: a search of its configurations in r²SCAN, and then LDA, PBE0, ωB97M-V, Hartree–Fock, MP2 and CCSD(T) (2 atoms): 3,450 s on 32 vCPUs (AMD EPYC).", "a search of the pair's configurations, in all-electron Hartree–Fock in PySCF (2 atoms): 510 s on 16 vCPUs (AMD EPYC).", "all-electron runs of a free atom in PySCF, from each high-spin filling of its s and d orbitals: r²SCAN, LDA, PBE0, ωB97M-V, Hartree–Fock, MP2 and CCSD(T) (1 atoms): 201 s on 16 vCPUs (AMD EPYC).", "all-electron r²SCAN single points without spin in PySCF, of the pair and its atoms (2 atoms): 57 s on 16 vCPUs (Intel Xeon)."]}